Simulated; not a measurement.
{"formula": "TlCa3I8", "space_group": "R-3m", "property": "electric field gradients and quadrupole couplings", "method": {"name": "r²SCAN+rVV10", "program": "dft", "known_error": "In our tests on 74 crystals, 83 quadrupole couplings of various elements lay typically 10% from the measured ones, and within 25% four times in five, though small ones can be far off."}, "notes": ["The gradients are for atoms at rest. Vzz is the tensor's principal value of largest size. A coupling is the size of eQVzz/h, for the isotope's tabulated quadrupole moment Q (Stone, IAEA, INDC(NDS)-0833, 2021). A site's number counts its element's sites in the structure's order.", "Spin–orbit coupling is left out, which can move the gradients at and beside Tl and I. In our tests it moved some heavy elements' by next to nothing, and Bi's in Bi₂Se₃ by over half.", "We haven't compared a gradient at Tl with measurement, so the known error doesn't cover it."], "caution": "Some of these results are doubtful; see the notes after them.", "values": {"sites": {"Tl": {"Vzz_1e21_V_per_m2": 1.2, "asymmetry": 0.1}, "Ca": {"Vzz_1e21_V_per_m2": -0.2, "asymmetry": 0.44, "isotope": "43Ca", "quadrupole_coupling_size_MHz": 0.196, "highest_NQR_line_MHz": 0.041}, "I1": {"Vzz_1e21_V_per_m2": -2.16, "asymmetry": 0.03, "Vzz_axis": "along c", "isotope": "127I", "quadrupole_coupling_size_MHz": 36.0, "highest_NQR_line_MHz": 10.8}, "I2": {"Vzz_1e21_V_per_m2": 17.1, "asymmetry": 0.13, "Vzz_axis": "towards a neighbouring Tl", "isotope": "127I", "quadrupole_coupling_size_MHz": 284, "highest_NQR_line_MHz": 85.0}}}, "structure": {"cell": {"a": 8.947, "c": 20.956}, "sites": [["Tl", "3a", 0, 0, 0], ["Ca", "9e", 0.5, 0, 0], ["I", "6c", 0, 0, 0.2486], ["I", "18h", 0.163, 0.837, 0.5807]], "relaxed_in": "r²SCAN+rVV10", "starting_structure": "a calculated one from the Alexandria database"}, "ground_state": {"method": "r²SCAN+rVV10", "program": "dft", "energy_above_hull_meV_per_atom": 38, "magnetic_order": "none"}, "notes_on_the_results": {"notes": ["By Löwdin's projections, I1's p orbital along the axis of Vzz holds 1.82 electrons, and the two across it 1.80 each on average; I2's p orbital along the axis of Vzz holds 1.68 electrons, and the two across it 1.82 each on average. These counts move charge from anions to cations, so they compare only between sites with like neighbours, and to about 0.03 electron. In our tests an imbalance of under 0.2 electron followed the gradient poorly.", "At Tl and Ca, a coarser mesh of k-points may change the gradient by up to a quarter, or by 0.04 × 10²¹ V/m² where it is small.", "The remaining notes are on the crystal's structure and ground state.", "The crystal's relaxation began in space group C2/m with 12 atoms in the primitive cell, and ended within 0.03 Å of the higher symmetry of space group R-3m.", "The ground state's Fermi level lies about 0.2 eV below a gap of about 3.1 eV, with 1 hole between them for every 12 atoms.", "In our runs, under 1% of the halogen-rich crystals that began from a measured structure were metals without moments. So the real crystal may distort, split its valences or take moments, and have a gap, though HSE06 seldom opened one in such a metal's own structure."]}, "run_times": {"this_property": ["r²SCAN+rVV10 single point with electric field gradients, 2 runs (12 atoms): 42 s (192 k-points) and 65 s (392 k-points) on 16 vCPUs (Intel Xeon).", "r²SCAN+rVV10 single point (12 atoms, 192 k-points): 53 s on 16 vCPUs (Intel Xeon).", "Together these used 43 vCPU-minutes."]}}